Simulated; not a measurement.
{"formula": "NaMgH3", "space_group": "Pnma", "property": "vacancy", "of": {"defect": "H vacancy", "site": ["H", "4c", -0.0245, 0.25, 0.08], "charge": 0}, "method": {"name": "r²SCAN supercell, relaxed in a fixed cell", "program": "dft", "known_error": "In 25 pure metals the vacancy's energy was 0.3 eV from the measured one on average and up to 1.1 eV off, and five vacancies other than O's in compounds with a gap were 0.2 to 1.1 eV too low; no alloy or metallic compound was checked, and of magnetic compounds only two oxides, whose O vacancies were 0.3 and 0.9 eV too high."}, "notes": ["It is in a supercell of 80 atoms that repeats every 10.7 Å.", "In the compound the chemical potential of H is at most its element's, and wherever it is lower, the vacancy costs less by as much.", "Only the neutral defect was calculated, though in a crystal with a gap a charged one may cost less.", "An element's sites are numbered in the order in which the structure lists them.", "The remaining notes are on the crystal's structure and ground state.", "The gap in r²SCAN is typically 20 to 30% too narrow, by our tests."], "values": {"formation_energy_with_its_atom_put_in_its_element_eV": 1.39, "the_same_with_no_atom_moved_eV": 1.4, "element_as": "H₂ molecules", "change_of_net_moment_muB": 1.0}, "structure": {"cell": {"a": 5.415, "b": 7.604, "c": 5.333}, "sites": [["Na", "4c", 0.0317, 0.25, 0.5061], ["Mg", "4a", 0, 0, 0], ["H", "4c", -0.0245, 0.25, 0.08], ["H", "8d", 0.2075, 0.5418, 0.2938]], "relaxed_in": "r²SCAN", "starting_structure": "a measured one from the Crystallography Open Database"}, "ground_state": {"method": "r²SCAN", "program": "dft", "energy_above_hull_meV_per_atom": 0, "magnetic_order": "none"}, "notes_on_the_results": {"notes": ["Of the sites that DFT relaxed, the cheapest is H1.", "Relaxing moves the nearest atoms: 2 Mg by under 0.01 Å; 1 Na by 0.04 Å outwards.", "The crystal's gap in r²SCAN is 4.14 eV, and the vacancy leaves 1.0 electrons in it, about 2.0 eV above the valence band, and 1.0 empty states in it, about 3.5 eV above the valence band.", "A learned potential (PET-OMat) gave DFT its first guesses, and found no other low minimum by pushing the atoms around this vacancy. Also relaxed: H2, at the same energy (its largest move is Na's 0.07 Å and its highest filled level lies about 2.0 eV above the valence band)."]}, "run_times": {"this_property": ["The learned potential PET-OMat, relaxations of a supercell with a vacancy (79 atoms, 2 defect positions): 60 s on 16 vCPUs (AMD EPYC).", "r²SCAN relaxation in a fixed cell, 5 runs (8 k-points): from 14 s (80 atoms, 3 steps) to 32 s (79 atoms, spin-polarised, 4 steps) on 16 vCPUs (AMD EPYC), summing to 1.8 min.", "r²SCAN single point, 8 runs (79 atoms, spin-polarised): from 20 s (8 k-points) to 51 s (16 k-points) on 16 vCPUs (AMD EPYC), summing to 3.5 min.", "r²SCAN single point, 2 runs (20 atoms): 5 s (32 k-points) and 9 s (64 k-points) on 4 vCPUs (AMD EPYC).", "Together these used 1.7 vCPU-hours.", "Its runs, timed or not, include those on the perfect crystal, but not any shared ones behind its element's energy."]}}